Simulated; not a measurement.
{"formula": "C12H6Cl4", "space_group": "C2/c", "property": "orbital make-up of the electronic states", "method": {"name": "r²SCAN+rVV10, with Löwdin's projections of the states", "program": "our DFT code", "known_error": "In our tests on 61 crystals, our DFT code and VASP agreed within 0.05 eV on a centre and 1 point on a share nine times in ten, but another choice of orbitals often changes a share by 10 to 60% of itself, and typically moves a centre by 0.1 eV, or by 0.3 for an early metal's d and 0.7 for a metal's p."}, "notes": ["Our DFT code projects the states on free atoms' orbitals, made orthogonal by Löwdin's method, and our own script averages over energy, so counts and shares are approximate.", "A shell's centre is the mean energy of the middle 80% of its filled states, over all its element's atoms, and its marks are the means around their 10% and 90% points. Its count includes its share of the bonds, so a formally empty shell has one too.", "Energies are from the valence-band top, and states are counted down to −12 eV, or −17 for C 2p and Cl 3p. A shell may have gaps between its marks, so its centre is a mean and needn't be a level. Weight in a distant band can pull a mark far out, and the centre too.", "The shares of the highest filled and the lowest empty state are means over any states that are degenerate with them. Those within 0.3 eV can differ, since a flatter band nearby can outweigh that state.", "The rest of the states lies in shells that aren't named, such as most elements' outer s, or in no orbital, as between the atoms.", "The remaining notes are on the crystal's structure and ground state.", "In a crystal of molecules, the gap in r²SCAN+rVV10 was typically 35 to 45% narrower than by G₀W₀ in our tests."], "values": {"filled_shells": {"C 2p": {"electrons_per_atom": 3.0, "centre_eV": null, "lower_mark_eV": null, "upper_mark_eV": -1.1}, "H 1s": {"electrons_per_atom": 0.7, "centre_eV": -5.98, "lower_mark_eV": -10.1, "upper_mark_eV": -3.7}, "Cl 3p": {"electrons_per_atom": 5.1, "centre_eV": -3.28, "lower_mark_eV": -6.7, "upper_mark_eV": -1.4}}, "shares_within_0.3_eV_of_the_valence_band_top_percent": {"C 2p": 65, "Cl 3p": 34, "the rest": 1}, "shares_within_0.3_eV_of_the_conduction_band_bottom_percent": {"C 2p": 91, "Cl 3p": 1, "the rest": 7}, "shares_of_the_highest_filled_state_percent": {"C 2p": 67, "Cl 3p": 32, "the rest": 1}, "shares_of_the_lowest_empty_state_percent": {"C 2p": 90, "Cl 3p": 1, "H 1s": 1, "the rest": 8}}, "structure": {"cell": {"a": 12.914, "b": 7.701, "c": 11.238, "beta": 95.98}, "sites": [["C", "8f", 0.0116, 0.2154, 0.3158], ["C", "8f", 0.0398, 0.2887, 0.9896], ["C", "8f", 0.052, 0.2218, 0.5676], ["C", "8f", 0.0601, 0.2871, 0.113], ["C", "8f", 0.104, 0.1484, 0.3746], ["C", "8f", 0.1241, 0.1513, 0.4984], ["H", "8f", 0.0672, 0.2242, 0.6642], ["H", "8f", 0.132, 0.3422, 0.1545], ["H", "8f", 0.1961, 0.0966, 0.5402], ["Cl", "8f", 0.1323, 0.3737, 0.9043], ["Cl", "8f", 0.1981, 0.0545, 0.2951]], "relaxed_in": "r²SCAN+rVV10", "starting_structure": "a measured one from the Crystallography Open Database"}, "ground_state": {"method": "r²SCAN+rVV10", "program": "our DFT code", "energy_above_hull_meV_per_atom": 207, "magnetic_order": "none"}, "notes_on_the_results": {"notes": ["Part of C 2p lies far down, among the s bands, which pull its lower mark down to −12.2 eV, and can pull its centre too, which comes out at −5.60 eV, so neither is given as a value.", "The remaining notes are on the crystal's structure and ground state.", "Its volume ends 6% smaller than in the measured structure from which it began. The calculation leaves out thermal and zero-point expansion."]}, "run_times": {"this_property": ["Our DFT code, r²SCAN+rVV10 single point with density of states (44 atoms, 48 k-points, 405-point k-mesh for the density of states): 56 s on 16 vCPUs (AMD EPYC)."]}}